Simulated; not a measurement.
{"formula": "La2Zr2O7", "space_group": "Fd-3m", "property": "refractive index and optical absorption", "method": {"name": "r²SCAN by independent particles, moved to HSE06's gap, without excitons, local fields, phonons or spin–orbit coupling", "program": "dft", "known_error": "In our tests on 54 crystals with direct gaps over 1.2 eV, it missed the refractive index measured below the gap by 3% on average, while Abbe numbers were about a quarter too high, and absorption near the edge was often only half the measured."}, "notes": ["r²SCAN misplaces the f levels of La, so the transitions from or to them are unreliable.", "The remaining notes are on the crystal's structure and ground state.", "The gap in r²SCAN is typically 20 to 30% too narrow, by our tests."], "caution": "The crystal's structure or ground state is in some doubt; see the notes after the results.", "structure": {"origin_choice": 2, "cell": {"a": 10.814}, "sites": [["La", "16c", 0, 0, 0], ["Zr", "16d", 0.5, 0.5, 0.5], ["O", "8a", 0.125, 0.125, 0.125], ["O", "48f", 0.4184, 0.125, 0.125]], "relaxed_in": "r²SCAN", "starting_structure": "a measured one from the Crystallography Open Database"}, "values": {"refractive_index_at_long_wavelengths": 2.03, "electronic_permittivity": 4.13, "refractive_index_at_589_nm": 2.07, "abbe_number": 40, "onset_of_direct_absorption_at_1_per_μm_eV": 5.83, "onset_above_band_gap_eV": 0.22, "onset_of_direct_absorption_at_10_per_μm_eV": 6.4, "direct_absorption_at_589_nm_per_μm": 0, "efficiency_of_an_ideal_solar_cell_0.5_μm_thick_by_direct_absorption_percent": 0.0}, "ground_state": {"method": "r²SCAN", "program": "dft", "energy_above_hull_meV_per_atom": 0, "magnetic_order": "none"}, "notes_on_the_results": {"notes": ["Every transition is moved up by 1.05 eV, which makes the least direct gap 5.61 eV, as in HSE06. That is also its band gap.", "The transition across r²SCAN's least direct gap, at Γ, is weak: its Kane energy 2|p|²/m is 0.07 eV, as a mean over polarisations. That is summed over the 3 transitions within about 0.03 eV of the lowest. The first transition at that point whose mean Kane energy is 1 eV or more lies 0.80 eV higher.", "Up to 13 eV, the mean ε₂, smoothed, has peaks of 7.3 at 7.2 eV, 6.8 at 9.7 eV and 5.0 at 11.5 eV.", "The onsets share the error of HSE06's gap. In our tests on crystals other than halides to which it gave 4 to 6 eV, HSE06 missed 14 measured band gaps by 0.4 eV on average, nearly always too narrow, and 28 edges of absorption by as much, either way.", "The remaining notes are on the crystal's structure and ground state.", "Learned potentials relaxed some other structures of this formula and put them higher, and DFT didn't calculate them, so one may still be lower."]}, "run_times": {"this_property": ["HSE06 single point (22 atoms, 16 k-points): 33 s on 16 vCPUs (Intel Xeon).", "r²SCAN single point with independent-particle optics, 2 runs (22 atoms, 4×4×4 k-mesh): 20 s (1 k-point for the optics, 111 empty bands) and 6.3 min (136 empty bands) on 4 vCPUs (Intel Xeon).", "Together these used 35 vCPU-minutes."]}}